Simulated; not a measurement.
{"film": "amorphous Ga–Zn oxide (Ga:Zn = 2:1)", "defect": "one F in place of an O", "series": "F atoms in place of O in amorphous Ga–Zn oxide (Ga:Zn = 2:1), from site to site", "method": "Plane-wave PAW DFT in our DFT code, at the one k-point (¼, ¼, ¼) and at the film's own fixed lattice. r²SCAN found the structures, with the middle of a smooth cutoff at 330 eV in the searches and then at 540 eV. HSE06, DD-PBE0 and HISS are single points at those structures, at 510 eV. DD-PBE0 has 1/ε∞ = 0.313 of exact exchange, by the film's calculated ε∞, and HISS is a double range-separated hybrid. An even number of electrons was relaxed without spin, and then tested for a lower magnetic state in r²SCAN, but not in the hybrids. \"HSE06, relaxed\" is no single point, but has each structure converged again in HSE06. At each charge DFT relaxed starting structures about the site. Where a first round of those gave a form of the wanted sort, with an even number of electrons, a learned potential proposed more. The lowest form of that sort was taken, which needn't be the lowest in the cell. Where hops were searched, it then settled, step by step, into any lower minimum that it reaches with its charge kept, either over less than 0.2 eV or, if that minimum is no hop away, by a way no higher than its lowest hop. The film wasn't annealed about it. At +1 it's the ion F⁻ at the chosen O's site, or within 2.5 Å of it. At −1, r²SCAN searched for a form that traps two further electrons on metals, of which one lies within 4.2 Å of that site or of the ion. Where there is none, or the level (+1/−1) lies over the conduction edge, it's a shallow donor as far as this search shows, and any such trap is at most metastable. Its starts had the ion at or beside its site, so that form and level are for an ion that has had no time to diffuse away. Parting into a neutral vacancy and a distant ion is often lower, and is estimated apart, where both were calculated. That adds the vacancy's formation energy to that of the added ion that is its cell's lowest in r²SCAN, with no interaction or barrier. Charge 0 wasn't searched, since all three traps of one electron that we tested gave it to the band in a larger cell. A formation energy has the Fermi level at the same method's conduction edge, counts F from ½F₂ and O from ½O₂ at rest, and has Kumagai and Oba's correction for a charge's images. A level (q/q′) is the Fermi level at which those charges' lowest forms tie. Unless they say otherwise, levels are counted from the same method's conduction edge in the perfect cell, with its atoms at rest, so a positive one is in the band. The valence edge is that cell's highest filled level, and a level under it means that the holes would rather be in the band. Two charges' forms may lie at different places, and what is calculated from both then includes the energy of that move. The edges are from a 2×2×2 mesh through Γ. Electrons that spread over more than a quarter of the atoms are the band's, and give no value. Atoms' charges and spins, lengths and harmonic wavenumbers are r²SCAN's, the last with all but the defect's own atoms held. A free energy adds the ideal gases, those atoms' modes and an O₂'s spin states, less the chosen O's three modes for each O of the film that those atoms include or replace, and no other change in the film's vibrations or edges. To see whether the glass itself had relaxed, each of r²SCAN's forms was undone and relaxed, which can miss a gain. A form one hop away wasn't, and may include one. It's the end of a hop that was recorded, and others may end lower. In, Ga and Zn count as bonded to O, F or N within 2.65, 2.35 and 2.5 Å, and to Cl within 0.35 more. Two anions are bonded within 2.1 Å, or 2.3 with Cl. A metal's count of O leaves out an added O₂. Its bond to O is broken or made if it passes that length by 0.15 Å on both sides. Coordinates are in Å from the middle of the defect's anions, or from the O that has most of a lone hole, as are a form's distances to the chosen site and to other forms. The film's change leaves out any atom that is added or taken out, with its bonds.", "film's_making": "The film is modelled by 8 cubic, periodic and stoichiometric cells of 168 atoms, with no surface and no hydrogen of their own. A learned potential cooled each from a melt, at 10 K/ps from 1,900 to 700 K, at no pressure. r²SCAN relaxed the cells to zero pressure, though a cube keeps a shear stress of about 1 GPa, and aged them: it put a vacancy (neutral, and +2) or a proton at each O, or a hydride beside each metal atom, relaxed, undid that and relaxed again, and kept any form that was over 0.04 eV lower with no O–O or metal–metal bond. A wider search can still find lower ones. A sputtered or ALD film isn't made so, and its structure may differ.", "known_errors": "At 30 sites of ten such defects in three compositions, r²SCAN's search was repeated with up to twice the starts and other random shakes. Of their 55 forms, 51 kept their energy within 0.05 eV. The other four differed by 0.3 to 0.5 eV (20 to 35% of r²SCAN's mean gap), two each way, so a search can miss a lower form. The two that fell were among the five traps beside F or Cl, so the level (+1/−1) may well be too high, there by 0.15 eV. In cells four times as large, relaxed again in r²SCAN at the lower cutoff and with no new search, 55 formation energies moved by 0.13 eV, and 39 levels by 0.12 (root mean squares; both about 9% of that gap). Those of charged added O, of two holes and of two trapped electrons moved by up to 0.5. At the same structures, 16 r²SCAN levels differed in VASP by 0.04 eV, and 47 formation energies by 0.08 (root mean squares; 3 and 6% of that gap). From each method's conduction edge, 27 two-electron levels of added O, and of N, F or Cl in an O's place, lay on average 0.60 eV higher in r²SCAN than in the RPA with G₀W₀'s edge, and 0.42 higher in HSE06 (20 and 14% of G₀W₀'s gap). DD-PBE0's and HISS's differed from the RPA's by 2 and 4% of it (root mean squares).", "lab_check": "No energy or level of this defect in an amorphous film was compared with a measurement, so those and their trends with composition are unchecked. In crystals, the enthalpies of making ZnF₂ and GaF₃ from their metals' oxides and F₂, with O₂ given off, were compared with measured ones, at 298 K and with r²SCAN's harmonic modes. HSE06's were 2.5% off (0.05 eV for each F; a root mean square), within our bar of 0.2 eV, r²SCAN's and DD-PBE0's 3%, and HISS's 6%. In crystalline In₂O₃ and ZnO, r²SCAN's search found no form that traps further electrons. That agrees with measured films of In₂O₃ and (Mg,Zn)O, in which F is a shallow donor, though most of their F gives no carrier. HSE06's gap of amorphous InGaZnO₄ is 21% under measured ones, and DD-PBE0's and HISS's are 8 to 9% over.", "cell": {"atoms": "Ga48 Zn24 O96", "side_Å": 12.8, "film's_density_g/cm³": 5.08}, "site": "cell 4, site 161 (Ga2Zn), an O that was chosen at random, apart from its cell's others", "that_O_in_the_perfect_film": {"its_metals_(and_how_many_O_each_has)": "Ga at 1.82 Å (4 O), Ga at 1.95 Å (5 O), Zn at 1.98 Å (4 O)", "Bader_charge_e": -1.31, "electron's_potential_energy_over_the_mean_at_O_eV": 0.25, "atoms_within_3.5_Å_of_it_xyz": "O 0.00 0.00 0.00; Ga -1.08 -0.89 -1.16; Ga 0.20 0.87 1.73; Zn 1.87 -0.36 -0.53; O 2.16 0.81 1.23; O -0.83 -0.51 2.65; O -1.31 -2.55 -0.47; O 1.74 0.67 -2.26; O -0.44 2.46 -1.64; O -0.76 2.44 1.59; O -0.21 -1.34 -2.86; O -2.42 -0.02 -2.11; Ga -1.28 2.95 -0.09; O 1.54 -3.00 0.66"}, "cell's_gap_eV": {"r²SCAN": 1.93, "HSE06": 3.16, "DD-PBE0": 4.5, "HISS": 4.12, "HSE06, relaxed": 3.23}, "calculated_static_permittivity_in_the_correction": 10.4, "charges": [{"charge": "+1", "starting_structures": "26", "it_is": "a fluoride ion", "its_anions": [{"atom": "F", "its_metals_(and_how_many_O_each_has)": "Ga at 1.86 Å (3 O), Zn at 2.22 Å (4 O)", "Bader_charge_e": -0.79}], "from_the_chosen_site_Å": 0.22, "film's_change": {"furthest_move": "O by 0.41 Å"}, "atoms_within_3.5_Å_xyz": "F 0.00 0.00 0.00; Ga -1.04 -0.94 -1.23; Zn 2.16 -0.42 -0.33; Ga 0.44 1.09 2.07; O 2.19 0.84 1.32; O -1.10 -2.51 -0.37; O 1.82 0.69 -2.01; O -0.60 -0.35 2.75; O -0.28 2.48 -1.46; O -2.29 0.05 -2.09; O -0.05 -1.32 -2.80; O -0.61 2.53 1.74; Ga -1.14 3.03 0.05; O 1.88 -2.55 0.67", "its_own_atoms'_wavenumbers_cm⁻¹": [442, 229, 186], "formation_energy_eV": {"r²SCAN": -0.42, "HSE06": -0.12, "DD-PBE0": 0.42, "HISS": 0.26, "HSE06, relaxed": -0.09}, "of_which_the_images'_correction_in_r²SCAN_eV": 0.15, "to_add_for_a_free_energy_eV": {"against": "1 bar of F₂ and 0.2 bar of O₂", "400 °C": -0.12}}, {"charge": "−1", "starting_structures": "41, of which 17 shared their charge with a band, or had no bond to hold it", "it_is": "a fluoride ion, with two electrons trapped near it", "its_anions": [{"atom": "F", "its_metals_(and_how_many_O_each_has)": "Ga at 1.85 Å (3 O), Zn at 2.29 Å (4 O)", "Bader_charge_e": -0.79}], "trapped_electrons": {"of_the_highest_filled_level": "Ga with 3 O has 26% (and gains 0.79 e), Zn with 3 O has 22% (and gains 0.38 e)", "closest_of_those_metals": "Ga–Zn at 2.36 Å, against 3.11 in the perfect film"}, "from_the_chosen_site_Å": 0.32, "film's_change": {"furthest_move": "O by 2.32 Å", "move_over_0.5_Å": "9 O, 4 Ga and 3 Zn", "bonds_broken": "3 Ga–O and 5 Zn–O", "bonds_made": "4 Ga–O and 6 Zn–O"}, "atoms_within_3.5_Å_xyz": "F 0.00 0.00 0.00; Ga -0.91 -0.98 -1.28; Zn 2.22 -0.46 -0.28; Ga 0.57 1.01 2.05; O 2.27 0.51 1.49; O -0.95 -2.57 -0.46; O 1.92 0.59 -1.96; O -0.44 -0.47 2.77; O -0.06 2.50 -1.51; O -0.55 2.38 1.67; O -2.15 0.05 -2.12; Ga -1.00 2.94 -0.03; O 0.10 -1.37 -2.82; O 1.94 -2.40 0.61", "its_own_atoms'_wavenumbers_cm⁻¹": [453, 220, 185], "trapped_electrons'_Kohn–Sham_level_from_the_conduction_edge_eV": {"r²SCAN": -0.96, "HSE06": -1.71, "DD-PBE0": -2.89, "HISS": -2.32, "HSE06, relaxed": -1.74}, "formation_energy_eV": {"r²SCAN": 0.35, "HSE06": 0.17, "DD-PBE0": -0.37, "HISS": -0.06, "HSE06, relaxed": 0.14}, "of_which_the_images'_correction_in_r²SCAN_eV": 0.02, "to_add_for_a_free_energy_eV": {"against": "1 bar of F₂ and 0.2 bar of O₂"}}], "between_the_charges'_forms_in_r²SCAN_Å": {"+1 and −1": 0.2}, "levels_from_the_conduction_edge_eV": {"(+1/−1)": {"r²SCAN": 0.39, "HSE06": 0.15, "DD-PBE0": -0.39, "HISS": -0.16, "HSE06, relaxed": 0.12}}, "stablest_of_these_charges_at_the_conduction_edge,_before_any_hop": {"r²SCAN": "+1", "HSE06": "+1", "DD-PBE0": "−1", "HISS": "−1", "HSE06, relaxed": "+1"}, "those_methods_agree_on_it": false, "formation_energy_of_this_site's_bare_vacancy,_before_any_settling_elsewhere,_by_charge_eV": {"+2": {"r²SCAN": 4.27, "HSE06": 4.59, "DD-PBE0": 5.75, "HISS": 5.63, "HSE06, relaxed": 4.66}, "0": {"r²SCAN": 3.93, "HSE06": 3.76, "DD-PBE0": 3.88, "HISS": 4.18, "HSE06, relaxed": 3.75}}, "energy_of_filling_it_from_½F₂,_with_electrons_at_the_conduction_edge_eV": {"from charge 0 to +1": {"r²SCAN": -4.34, "HSE06": -3.88, "DD-PBE0": -3.46, "HISS": -3.91, "HSE06, relaxed": -3.84}, "from charge +2 to +1": {"r²SCAN": -4.69, "HSE06": -4.72, "DD-PBE0": -5.33, "HISS": -5.37, "HSE06, relaxed": -4.76}}, "if_it_parts_into_that_vacancy_and_a_distant_ion": {"added_ions_compared_in_this_cell": 2, "formation_energy_of_the_lowest_at_−1_eV": {"r²SCAN": -3.49, "HSE06": -3.52, "DD-PBE0": -4.14, "HISS": -4.06, "HSE06, relaxed": -3.54}, "its_sum_with_the_neutral_vacancy's_eV": {"r²SCAN": 0.43, "HSE06": 0.24, "DD-PBE0": -0.26, "HISS": 0.11, "HSE06, relaxed": 0.21}, "that_sum_over_the_searched_form_at_−1_eV": {"r²SCAN": 0.08, "HSE06": 0.07, "DD-PBE0": 0.11, "HISS": 0.17, "HSE06, relaxed": 0.06}, "level_(+1/−1)_with_that_sum,_from_the_conduction_edge_eV": {"r²SCAN": 0.42, "HSE06": 0.18, "DD-PBE0": -0.34, "HISS": -0.08, "HSE06, relaxed": 0.15}}, "notes": ["At charge −1, the film doesn't go back once the defect is undone, but in r²SCAN stays 2.54 eV over where it began.", "In r²SCAN, HSE06 and relaxed HSE06 it's a shallow donor here, unless the ion can leave its site behind, and this form at −1 is at most metastable."], "note_on_the_runs": "A run of rough relaxations has up to four, with the time of all and the steps of the longest.", "run_times": ["rough r²SCAN relaxations of a search, in our DFT code, 28 runs (168 atoms): 178 to 2,769 s each on 4 vCPUs (AMD EPYC, Intel Xeon).", "relaxations with a learned potential, and not DFT (168 atoms): 7 s on one shared H100.", "r²SCAN relaxation and single point, in our DFT code, 3 runs (168 atoms): 185 to 472 s each on 8 vCPUs (AMD EPYC, Intel Xeon).", "single points in HSE06, DD-PBE0, HISS, with the search for lower states, in our DFT code, 2 runs (168 atoms): 40 s each on one H100.", "HSE06 relaxation and single point, in our DFT code, 2 runs (168 atoms): 21 to 33 s each on one H100.", "r²SCAN force constants by finite differences, in our DFT code, 3 runs (168 atoms): 168 to 283 s each on 8 vCPUs (AMD EPYC, Intel Xeon).", "the molecule F₂ in each method, with its modes, in our DFT code (2 atoms): 292 s on 8 vCPUs (AMD EPYC).", "the molecule O₂ in each method, in our DFT code (2 atoms): 43 s on one H200.", "rough r²SCAN relaxations of a search, in our DFT code (168 atoms): 7 s on one H200.", "r²SCAN relaxation and single point, in our DFT code (168 atoms): 10 s on one H200.", "single points in HSE06, DD-PBE0, HISS, with the search for lower states, in our DFT code (168 atoms): 38 s on one H200.", "HSE06 relaxation and single point, in our DFT code (168 atoms): 18 s on one H200.", "single points in r²SCAN, HSE06, DD-PBE0, HISS, with the search for lower states, in our DFT code (168 atoms): 110 s on one H200.", "single points in HSE06, with the search for lower states, in our DFT code (168 atoms): 33 s on one H200."]}